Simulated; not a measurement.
{"formula": "Li3IBr2", "space_group": "Imm2", "property": "band gap", "method": {"name": "HSE06, without phonons or spin–orbit coupling, but for the values that name the coupling", "program": "dft"}, "notes": ["The change that spin–orbit coupling makes to the gap is from HSE06 made self-consistent with it.", "Coordinates of k are in the reciprocal axes of the conventional cell."], "values": {"band_gap_eV": 5.31, "gap_type": "indirect", "valence_top_at": "zone-boundary point k = (0, 1, 0)", "conduction_bottom_at": "Γ", "least_direct_gap_eV": 5.35, "least_direct_gap_at": "Γ", "band_gap_with_spin_orbit_eV": 5.16, "gap_type_with_spin_orbit": "direct, or nearly so", "least_direct_gap_with_spin_orbit_eV": 5.16}, "structure": {"cell": {"a": 4.258, "b": 12.755, "c": 5.926}, "sites": [["Li", "2a", 0, 0, 0], ["Li", "4d", 0, 0.3225, 0.0513], ["I", "2b", 0, 0.5, 0.7869], ["Br", "4d", 0, 0.1697, 0.7826]], "relaxed_in": "r²SCAN+rVV10", "starting_structure": "a calculated one from the Alexandria database"}, "ground_state": {"method": "r²SCAN+rVV10", "program": "dft", "energy_above_hull_meV_per_atom": 17, "band_gap_eV": 4.8, "band_gap_with_spin_orbit_eV": 4.67, "magnetic_order": "none"}, "notes_on_the_results": {"on_the_method": {"known_error": "In our tests on ten ionic halides to which it gave 4 to 6 eV, HSE06 was 1.1 to 2.6 eV narrower than the measured band gap."}}, "run_times": {"this_property": ["HSE06 single point with band energies (6 atoms, 48 k-points, bands at 2 k-points): 4 s on 16 vCPUs (AMD EPYC).", "HSE06 single point (6 atoms, 32 k-points): 6 s on 16 vCPUs (Intel Xeon).", "HSE06+SOC single point (6 atoms, 32 k-points): 59 s on 16 vCPUs (Intel Xeon).", "Together these used 18 vCPU-minutes."]}}